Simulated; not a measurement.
{"formula": "LiB3O5", "space_group": "Pna2_1", "property": "phonon spectrum", "method": {"name": "harmonic phonons by finite displacements in r²SCAN", "program": "The DFT code for the forces and phonopy 4.13 for the interpolation, with our own scripts for the force constants and sums", "known_error": "In our tests of r²SCAN on insulators without moments, the highest optical frequency at Γ, without any longitudinal shift, was typically 1.3% from the measured one (91 crystals) and the entropy at 298 K 1.2% (62), with nine in ten within about 6 and 4%, but one soft polar mode was 30% too low."}, "notes": ["The force constants are from frozen waves at 8 distinct wavevectors, on a superlattice that is at least 10 Å across.", "The LO–TO splitting is from Born charges and ε∞ found by perturbation theory with r²SCAN.", "The optical frequencies at Γ are without the shift of the longitudinal modes.", "The sums over the modes are given whether or not the crystal survives to each temperature, and leave out anharmonicity and thermal expansion.", "An instability between the calculated wavevectors could be missed, as could a weak one to a uniform strain.", "The Debye temperature is that of a Debye spectrum with the same mean frequency, and can lie far from the usual one, which rests on the sound waves.", "The dispersion's lines are in the reciprocal axes of the conventional cell, and run from Γ up to the wave that doubles the primitive cell. A point with * is interpolated, which is least sure for the lowest branches, and can make a real mode imaginary. At ζ = 0 the longitudinal modes have their shift for that direction. Only the lowest and the highest modes are listed, and … stands for the rest.", "Wavevectors q are in the reciprocal axes of the conventional cell.", "The remaining notes are on the crystal's structure and ground state.", "The gap in r²SCAN is typically 20 to 30% too narrow, by our tests."], "structure": {"cell": {"a": 8.383, "b": 7.346, "c": 5.188}, "sites": [["Li", "4a", 0.0826, 0.0685, 0], ["B", "4a", 0.0093, 0.6647, 0.1368], ["B", "4a", 0.1575, 0.7486, 0.7591], ["B", "4a", 0.195, 0.4422, 0.9407], ["O", "4a", 0.0589, 0.7986, 0.963], ["O", "4a", 0.0854, 0.5033, 0.1412], ["O", "4a", 0.1164, 0.2941, 0.7934], ["O", "4a", 0.1601, 0.8733, 0.5637], ["O", "4a", 0.2405, 0.5901, 0.7596]], "relaxed_in": "r²SCAN", "starting_structure": "a measured one from the Crystallography Open Database"}, "values": {"has_imaginary_modes": false, "highest_frequency_cm-1": 1568, "optical_frequencies_at_gamma_cm-1": [114, 120, 141, 156, 168, 178, 180, 182, 186, 192, 194, 219, 221, 225, 236, 244, 245, 260, 271, 275, 301, 321, 325, 327, 335, 341, 346, 351, 366, 394, 395, 401, 404, 426, 428, 443, 444, 445, 447, 453, 466, 475, 488, 506, 508, 537, 553, 554, 557, 576, 599, 607, 615, 640, 646, 668, 670, 674, 679, 682, 701, 704, 731, 739, 764, 765, 768, 781, 782, 808, 856, 858, 884, 887, 914, 951, 951, 955, 965, 975, 978, 1004, 1024, 1064, 1074, 1090, 1095, 1095, 1135, 1253, 1270, 1271, 1282, 1335, 1353, 1355, 1364, 1368, 1385, 1397, 1410, 1420, 1497, 1508, 1512], "highest_longitudinal_frequency_at_gamma_cm-1": 1568, "frequencies_at_zone_boundary_cm-1": {"q = (0, 0, 1/2)": [70, 70, 103, 103, 146, 146, 170, 170, 177, 177, 194, 194, 194, 194, 214, 214, 243, 243, 244, 244, 271, 271, 289, 289, 315, 315, 321, 321, 353, 353, 355, 355, 386, 386, 406, 406, 431, 431, 434, 434, 455, 455, 459, 459, 489, 489, 490, 490, 530, 530, 575, 575, 582, 582, 624, 624, 658, 658, 661, 661, 670, 670, 689, 689, 718, 718, 720, 720, 775, 775, 778, 778, 859, 859, 887, 887, 914, 914, 937, 937, 962, 962, 975, 975, 1022, 1022, 1064, 1064, 1091, 1091, 1099, 1099, 1285, 1285, 1308, 1308, 1350, 1350, 1359, 1359, 1405, 1405, 1406, 1406, 1472, 1472, 1489, 1489], "q = (0, 1/2, 1/2)": [74, 74, 111, 111, 132, 132, 146, 146, 163, 163, 187, 187, 203, 203, 218, 218, 243, 243, 250, 250, 264, 264, 289, 289, 318, 318, 337, 337, 350, 350, 359, 359, 397, 397, 401, 401, 406, 406, 433, 433, 460, 460, 480, 480, 488, 488, 496, 496, 533, 533, 562, 562, 579, 579, 632, 632, 639, 639, 666, 666, 685, 685, 692, 692, 715, 715, 727, 727, 773, 773, 779, 779, 840, 840, 892, 892, 910, 910, 943, 943, 960, 960, 981, 981, 1005, 1005, 1066, 1066, 1091, 1091, 1102, 1102, 1281, 1281, 1300, 1300, 1348, 1348, 1368, 1368, 1388, 1388, 1418, 1418, 1461, 1461, 1508, 1508], "q = (1/2, 0, 0)": [75, 75, 103, 103, 122, 122, 129, 129, 176, 176, 194, 194, 208, 208, 212, 212, 227, 227, 255, 255, 262, 262, 288, 288, 326, 326, 333, 333, 335, 335, 369, 369, 387, 387, 412, 412, 427, 427, 444, 444, 451, 451, 465, 465, 471, 471, 532, 532, 535, 535, 542, 542, 580, 580, 624, 624, 648, 648, 670, 670, 688, 688, 692, 692, 707, 707, 743, 743, 767, 767, 780, 780, 840, 840, 864, 864, 920, 920, 940, 940, 970, 970, 999, 999, 1018, 1018, 1071, 1071, 1088, 1088, 1137, 1137, 1260, 1260, 1298, 1298, 1347, 1347, 1354, 1354, 1376, 1376, 1403, 1403, 1458, 1458, 1539, 1539], "q = (0, 1/2, 0)": [78, 78, 105, 105, 127, 127, 143, 143, 187, 187, 197, 197, 207, 207, 218, 218, 234, 234, 239, 239, 281, 281, 292, 292, 307, 307, 319, 319, 347, 347, 355, 355, 382, 382, 400, 400, 417, 417, 442, 442, 454, 454, 473, 473, 488, 488, 510, 510, 534, 534, 566, 566, 586, 586, 617, 617, 653, 653, 664, 664, 678, 678, 695, 695, 696, 696, 735, 735, 771, 771, 781, 781, 867, 867, 881, 881, 909, 909, 949, 949, 957, 957, 968, 968, 1044, 1044, 1071, 1071, 1101, 1101, 1110, 1110, 1260, 1260, 1282, 1282, 1351, 1351, 1358, 1358, 1384, 1384, 1408, 1408, 1464, 1464, 1553, 1553], "q = (1/2, 1/2, 0)": [92, 92, 108, 108, 145, 145, 155, 155, 175, 175, 182, 182, 210, 210, 212, 212, 235, 235, 244, 244, 270, 270, 296, 296, 312, 312, 328, 328, 332, 332, 362, 362, 382, 382, 404, 404, 409, 409, 448, 448, 456, 456, 466, 466, 489, 489, 519, 519, 536, 536, 550, 550, 591, 591, 636, 636, 637, 637, 670, 670, 677, 677, 689, 689, 711, 711, 728, 728, 773, 773, 780, 780, 863, 863, 864, 864, 933, 933, 939, 939, 959, 959, 971, 971, 1053, 1053, 1060, 1060, 1084, 1084, 1129, 1129, 1262, 1262, 1279, 1279, 1352, 1352, 1355, 1355, 1392, 1392, 1402, 1402, 1458, 1458, 1548, 1548], "q = (1/2, 1/2, 1/2)": [101, 101, 126, 126, 126, 126, 165, 165, 167, 167, 175, 175, 179, 179, 204, 204, 242, 242, 259, 259, 269, 269, 280, 280, 324, 324, 338, 338, 347, 347, 357, 357, 399, 399, 401, 401, 423, 423, 424, 424, 455, 455, 480, 480, 486, 486, 511, 511, 522, 522, 537, 537, 614, 614, 622, 622, 655, 655, 656, 656, 684, 684, 691, 691, 706, 706, 730, 730, 776, 776, 780, 780, 838, 838, 896, 896, 910, 910, 942, 942, 969, 969, 972, 972, 1014, 1014, 1053, 1053, 1098, 1098, 1102, 1102, 1279, 1279, 1292, 1292, 1358, 1358, 1360, 1360, 1391, 1391, 1409, 1409, 1471, 1471, 1505, 1505], "q = (1/2, 0, 1/2)": [118, 118, 118, 118, 147, 147, 147, 147, 178, 178, 178, 178, 202, 202, 202, 202, 240, 240, 240, 240, 284, 284, 284, 284, 317, 317, 317, 317, 352, 352, 352, 352, 401, 401, 401, 401, 434, 434, 434, 434, 454, 454, 454, 454, 495, 495, 495, 495, 533, 533, 533, 533, 621, 621, 621, 621, 659, 659, 659, 659, 678, 678, 678, 678, 717, 717, 717, 717, 778, 778, 778, 778, 868, 868, 868, 868, 935, 935, 935, 935, 964, 964, 964, 964, 1040, 1040, 1040, 1040, 1098, 1098, 1098, 1098, 1293, 1293, 1293, 1293, 1356, 1356, 1356, 1356, 1401, 1401, 1401, 1401, 1484, 1484, 1484, 1484]}, "dispersion_cm-1": {"(ζ, 0, 0)": {"ζ = 0": [0, 0, 0, 114, 120, 141, 156, 168, 178, 180, 182, 186, 192, 193, 219, 221, 225, "…", 1410, 1420, 1497, 1508, 1555], "ζ = 1/4*": [40, 57, 66, 105, 116, 133, 144, 163, 170, 180, 182, 192, 201, 205, 217, "…", 1408, 1435, 1481, 1523, 1551], "ζ = 1/2": [75, 75, 103, 103, 122, 122, 129, 129, 176, 176, 194, 194, 208, 208, 212, 212, 227, 227, 255, 255, 262, 262, 288, 288, 326, 326, 333, 333, 335, 335, "…", 1354, 1354, 1376, 1376, 1403, 1403, 1458, 1458, 1539, 1539]}, "(0, ζ, 0)": {"ζ = 0": [0, 0, 0, 114, 120, 141, 157, 168, 179, 180, 182, 186, 192, 193, 219, 221, 225, "…", 1420, 1424, 1508, 1512, 1568], "ζ = 1/4*": [46, 55, 91, 111, 120, 128, 150, 161, 177, 186, 188, 193, 197, 197, 210, "…", 1411, 1442, 1486, 1534, 1564], "ζ = 1/2": [78, 78, 105, 105, 127, 127, 143, 143, 187, 187, 197, 197, 207, 207, 218, 218, 234, 234, 239, 239, 281, 281, 292, 292, 307, 307, 319, 319, 347, 347, "…", 1358, 1358, 1384, 1384, 1408, 1408, 1464, 1464, 1553, 1553]}, "(0, 0, ζ)": {"ζ = 0": [0, 0, 0, 114, 120, 142, 156, 169, 178, 180, 182, 186, 193, 197, 219, 225, 236, "…", 1419, 1441, 1497, 1508, 1512], "ζ = 1/4*": [75, 82, 108, 121, 135, 136, 144, 145, 175, 179, 189, 191, 191, 196, 212, "…", 1415, 1450, 1493, 1499, 1499], "ζ = 1/2": [70, 70, 103, 103, 146, 146, 170, 170, 177, 177, 194, 194, 195, 195, 214, 214, 243, 243, 244, 244, 271, 271, 289, 289, 315, 315, 321, 321, 353, 353, "…", 1359, 1359, 1405, 1405, 1406, 1406, 1472, 1472, 1489, 1489]}}, "density_of_states": {"bin_width_cm-1": 100, "percent_of_modes": [2, 10, 10, 9, 11, 6, 10, 7, 4, 7, 6, 2, 3, 6, 4, 2]}, "mean_frequency_cm-1": 668, "mean_frequency_by_element_cm-1": {"Li": 347, "B": 905, "O": 590}, "debye_temperature_of_the_mean_frequency_K": 1282, "widest_gap_cm-1": 115, "branch_groups": [{"branches": 72, "range_cm-1": [0, 788], "kinetic_energy_percent": {"O": 62, "B": 21, "Li": 17}}, {"branches": 16, "range_cm-1": [808, 1075], "kinetic_energy_percent": {"O": 53, "B": 47}}, {"branches": 4, "range_cm-1": [1083, 1138], "kinetic_energy_percent": {"O": 60, "B": 40}}, {"branches": 16, "range_cm-1": [1253, 1568], "kinetic_energy_percent": {"B": 72, "O": 28}}], "zero_point_energy_meV_per_atom": 124.3, "vibrational_free_energy_meV_per_atom": {"50 K": 124, "100 K": 124, "200 K": 119, "298 K": 111, "600 K": 59, "1000 K": -56}, "vibrational_entropy_J_per_K_mol_atoms": {"50 K": 0.4, "100 K": 2.0, "200 K": 6.2, "298 K": 10.5, "600 K": 22.0, "1000 K": 32.9}, "isochoric_heat_capacity_J_per_K_mol_atoms": {"50 K": 1.1, "100 K": 3.8, "200 K": 8.9, "298 K": 12.8, "600 K": 19.6, "1000 K": 22.6}, "isochoric_specific_heat_at_298_K_J_per_g_K": 0.969, "mean_on_site_force_constant_N_per_m": {"Li": 55, "B": 627, "O": 454}, "rms_displacement_along_one_axis_at_298_K_Å": {"Li": 0.124, "B": 0.078, "O": 0.087}, "rms_displacement_along_one_axis_at_0_K_Å": {"Li": 0.089, "B": 0.052, "O": 0.055}, "rms_displacement_by_axis_at_298_K_Å": {"Li": {"a": 0.13, "b": 0.1, "c": 0.139}, "B": {"a": 0.08, "b": 0.073, "c": 0.08}, "O": {"a": 0.09, "b": 0.078, "c": 0.091}}}, "measured": ["Measured: heat capacity 126.5 J/(mol K) (single crystal, 298 K).", "Measured: standard entropy 96.2 J/(mol K) (orthorhombic, 298 K).", "Measured: standard entropy 96.2 J/(mol K), or 10.7 J/(K·mol of atoms) (orthorhombic, 298 K)."], "ground_state": {"method": "r²SCAN", "program": "dft", "energy_above_hull_meV_per_atom": 0, "magnetic_order": "none"}, "notes_on_the_results": {"notes": ["The zone's boundary is listed only where a wave doubles the cell. The softest mode there has 73% of its kinetic energy on O and 24% on B. O moves furthest."]}, "run_times": {"this_property": ["r²SCAN single point (36 atoms, 32 k-points): 21 s on 4 vCPUs (AMD EPYC).", "r²SCAN single point, 245 runs: from 6 s (36 atoms, 32 k-points) to 21 s (72 atoms, 16 k-points) on 16 vCPUs (AMD EPYC), summing to 52 min.", "r²SCAN DFPT permittivity and Born charges with their ground state (36 atoms, 45 k-points, further k-points of its own for the field's response): 17 s on 16 vCPUs (AMD EPYC).", "phonopy, phonon spectrum and thermal properties from given force constants (36 atoms): 10 s on 4 vCPUs (AMD EPYC).", "phonopy, phonon density of states from given force constants (36 atoms): 4 s on 4 vCPUs (AMD EPYC).", "phonopy, phonon dispersion from given force constants (36 atoms): 3 s on 4 vCPUs (AMD EPYC).", "Together these used 14 vCPU-hours."]}}